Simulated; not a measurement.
{"formula": "W5B21", "space_group": "P6_3/m", "property": "relaxed structure and ground state", "method": {"name": "SCAN", "program": "VASP 6.6.1", "in_general": "The crystal is relaxed with density functional theory in VASP, a plane-wave PAW code, using SCAN, a meta-GGA functional, with spin. DFT starts from a learned potential's guess (PET-MAD or PET-OMat) where that lies near the starting structure, and from the starting structure too where the guess goes far. A few collinear magnetic orders are tried wherever a moment survives, and the relaxation keeps the starting symmetry unless such an order lowers it. All this is at 0 K, for perfectly ordered crystals, without zero-point energy, spin–orbit coupling, a Hubbard U or long-range dispersion forces. VASP gives the energies, forces and stresses, and our own optimiser moves the atoms and the cell, with the stress corrected for the finite cutoff.", "caveats": ["The compound usually called WB₄ is really about WB₄.₂, with triangles of B in place of a third of the W on one site, at random. This is an ordered model of it. Stoichiometric WB₄, made under high pressure, is calculated apart."]}, "values": {"volume_Å3_per_atom": 8.43, "density_g_per_cm3": 8.69, "formation_energy_eV_per_atom": -0.184, "band_gap_eV": 0.0, "magnetic_order": "none"}, "structure": {"cell": {"a": 8.93, "c": 6.346}, "sites": [["W", "2a", 0, 0, 0.25], ["W", "2c", "1/3", "2/3", 0.25], ["W", "6h", -0.0001, 0.3362, 0.25], ["B", "6h", 0.5485, 0.3374, 0.25], ["B", "12i", 0.111, 0.2226, 0.0016], ["B", "12i", 0.1108, 0.554, -0.0054], ["B", "12i", 0.22, 0.4438, -0.0043]], "relaxed_in": "SCAN", "starting_structure": "a guess, made by ordering the partly filled sites of the structure that Lech et al. measured in 2015", "before_relaxation": {"space_group": "P6_3/m", "cell": {"a": 9.008, "c": 6.336}, "sites": [["W", "2a", 0, 0, 0.25], ["W", "2c", "1/3", "2/3", 0.25], ["W", "6h", 0, 0.3333, 0.25], ["B", "6h", 0.5479, 0.3333, 0.25], ["B", "12i", 0.1106, 0.2211, 0], ["B", "12i", 0.1122, 0.5561, 0], ["B", "12i", 0.2228, 0.4455, 0]]}}, "notes_on_the_results": {"notes": ["Relaxed W₅B₂₁: space group P6_3/m, 52 atoms in the primitive cell, 8.43 Å³ per atom, 8.69 g/cm³", "Neighbours: W1 and W2 have 12 B at 2.33 to 2.36 Å and 3 W at 2.96 to 3.00 Å. W3 has 14 B at 2.31 to 2.64 Å and 2 W at 2.96 and 3.00 Å. B1 has 6 B (2 at 1.81, 2 at 1.84 and 2 at 1.86 Å) and 2 W at 2.56 and 2.64 Å. B2 has 3 B (1 at 1.71 and 2 at 1.72 Å) and 4 W (1 at 2.33, 2 at 2.35 and 1 at 2.36 Å). B3 and B4 have 4 B at 1.70 to 1.84 Å and 3 W at 2.31 to 2.36 Å.", "Formation energy: −0.184 eV per atom, from bcc W (space group Im-3m) and α-rhombohedral B (space group R-3m).", "Magnetism: no moments survive from a start with parallel spins.", "Band gap (SCAN): none, so it is a metal. The density of states at the Fermi level, averaged over about 0.1 eV, is 0.11 per eV per atom."]}, "run_times": {"this_calculation": ["The learned potential PET-MAD, first guess at the structure, which DFT may not use (52 atoms): 17 s on 4 vCPUs (Intel Xeon).", "VASP, SCAN single point (52 atoms, 12 k-points, spin-polarised, light settings): 94 min on 4 vCPUs (AMD EPYC).", "VASP, SCAN single point (52 atoms, 175 k-points): 36 min on 16 vCPUs (AMD EPYC).", "The learned potential PET-OMat, finite-difference Hessian to precondition DFT's relaxation, 2 runs (52 atoms): 13 to 17 s each on 4 vCPUs (AMD EPYC).", "VASP, SCAN relaxation (52 atoms, 80 k-points, 6 steps): 60 min on 16 vCPUs (AMD EPYC).", "VASP, SCAN relaxation (52 atoms, 175 k-points, 3 steps): 46 min on 32 vCPUs (AMD EPYC).", "VASP, SCAN single point with band energies (52 atoms, 150 k-points, bands at 54 k-points): 43 min on 16 vCPUs (AMD EPYC).", "Together these used 68 vCPU-hours."]}}